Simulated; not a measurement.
{"material": "amorphous Ge₁₅Te₅₅S₂₄Se₆", "family": "selector and phase-change alloys", "design": {"base": "Te", "second": "Ge", "second_percent": 15, "third": "Se", "third_percent": 6, "fourth": "S", "fourth_percent": 24}, "nominal_atomic_percent": {"Ge": 15.0, "S": 24.0, "Se": 6.0, "Te": 55.0}, "method": "One cell of this glass, which learned potentials quenched from the melt and DFT then relaxed. One cell's values scatter about the glass's. The melts were cooled under a load, which was chosen to bring six trial glasses near their measured densities. So fast a quench leaves more disorder than a real glass has, and the composition may really crystallise or unmix. VASP then calculated the cells in r²SCAN+rVV10 at one k-point, without spin. A cell counts as relaxed if no force is over 0.15 eV/Å. A learned potential proposes how the ions follow a strain or a field, and directions in which it slides are pinned. That can leave one cell's modulus a fifth too high. The moduli are Voigt's averages, an upper bound. Neighbours are counted within 0.4 Å of the sum of their covalent radii but not across four-membered rings, and their means are over the atoms. The mean bond length averages each kind of bond's median. The formation energy is from the elements' crystals and molecules, whose runs had their own cutoff and k-meshes, with no correction. The electrons' responses are plain r²SCAN's. The spectrum is of independent electrons on a finer mesh, with the empty bands raised by HSE06's shift. Tauc's line is fitted where α is 100,000 to 400,000 per cm. The index is at 1550 nm, from that spectrum alone. The index leaves out the defects' absorption, below the Tauc gap or under 0.25 eV in r²SCAN. A nearly gapless cell's index can be a fifth from the others'.", "check_against_measurements": {"summary": "Against measurements on chalcogenide films and glasses, this method's mean error, and its root-mean-square error in a change, were: density 3% low and 4% (32 cases, and 1 with no value); Young's modulus 14% low and 20% (32 cases); index 7% high and 11% (18 cases); dielectric constant κ 4% high and 24% (8 cases, and 2 with no value); Tauc gap 22% low and 29% (27 cases). Over amorphous materials of all sorts, they were 1% high and 2% for 50 bond lengths, and 1% high and 13% for 53 coordination numbers. Between like materials the Tauc gap did no better than predicting no change. There were too few cases to judge dielectric constant κ. No formation energy or thermal conductivity was compared.", "properties": {"density": {"bar": "met", "least_change_taken_as_resolved": "10%"}, "Young's modulus": {"bar": "missed, with an error in a change of 20%, against a bar of 13% and 44% for predicting no change", "least_change_taken_as_resolved": "22%"}, "refractive index": {"bar": "missed, with an error in a change of 11%, against a bar of 3.5% and 22% for predicting no change", "least_change_taken_as_resolved": "13%"}, "mean bond length": {"bar": "missed, with an error in a change of 2.7% among films, against a bar of 2% and 22% for predicting no change", "least_change_taken_as_resolved": "4%"}, "mean coordination number": {"bar": "missed, with an error in a change of 13% (15% among films), against a bar of 10% and 69% for predicting no change", "least_change_taken_as_resolved": "17%"}}, "failed": {"Tauc gap, between like materials": "an error in a change of 29%, against a bar of 9% and 24% for predicting no change"}}, "caution": "Some of these results are doubtful; see the notes after them.", "atoms_in_the_cell": {"Ge": 15, "S": 24, "Se": 6, "Te": 55}, "density_g_per_cm3": 4.821, "mean_coordination": 2.32, "mean_bond_length_angstrom": 2.534, "formation_energy_ev_per_atom": -0.038, "failures": ["It gave no elastic constants. The learned potential, which proposes the ions' moves, kept sliding into other minima."], "structure_from_the_learned_potential": {"cubic_cell_side_angstrom": 14.699, "positions_angstrom": {"Ge": [[2.042, 13.371, 10.763], [9.907, 2.479, 0.641], [7.421, 1.761, 14.011], [14.694, 3.917, 11.431], [13.886, 0.771, 5.078], [6.13, 5.953, 11.73], [0.41, 13.372, 7.537], [14.148, 13.097, 13.265], [5.783, 2.496, 11.058], [10.02, 13.054, 9.761], [12.51, 11.807, 7.889], [0.86, 1.325, 12.546], [8.08, 14.333, 11.551], [3.338, 4.764, 10.123], [11.827, 1.281, 3.067]], "S": [[10.999, 0.566, 1.124], [14.602, 12.861, 11.082], [2.722, 0.131, 12.305], [1.235, 3.412, 13.23], [13.011, 14.013, 7.957], [11.377, 11.146, 6.126], [0.868, 13.979, 5.41], [6.48, 0.538, 10.25], [3.776, 2.571, 10.072], [11.471, 11.378, 9.826], [9.314, 2.627, 13.174], [12.032, 12.535, 13.295], [3.954, 5.603, 12.097], [2.104, 14.266, 8.666], [14.056, 1.621, 2.994], [5.478, 2.51, 13.276], [7.798, 2.268, 1.433], [14.268, 0.437, 14.117], [8.254, 12.217, 10.875], [0.794, 11.658, 14.389], [1.147, 5.27, 10.092], [11.943, 14.336, 4.598], [7.545, 14.239, 13.701], [9.549, 13.727, 7.696]], "Se": [[10.281, 0.353, 11.009], [2.151, 8.405, 9.574], [7.196, 4.276, 10.402], [0.069, 9.631, 2.915], [0.071, 11.023, 7.814], [14.399, 1.743, 10.534]], "Te": [[2.646, 2.132, 1.324], [4.677, 2.716, 4.657], [7.52, 13.573, 2.761], [13.621, 2.478, 6.97], [10.566, 3.338, 4.083], [4.45, 12.919, 0.372], [1.21, 5.595, 2.61], [1.892, 12.875, 1.449], [11.134, 4.523, 1.464], [11.354, 4.051, 9.586], [5.319, 5.104, 3.426], [3.902, 5.767, 7.79], [12.388, 10.074, 13.778], [13.307, 8.953, 11.353], [12.921, 7.255, 0.212], [8.11, 8.717, 2.064], [11.738, 8.363, 2.729], [6.212, 11.432, 3.937], [8.877, 11.588, 6.791], [3.874, 12.599, 4.757], [5.319, 8.298, 2.195], [8.048, 10.972, 0.438], [9.821, 8.716, 11.54], [7.663, 0.69, 4.97], [7.585, 2.973, 7.179], [1.954, 3.104, 4.566], [5.933, 8.058, 10.207], [6.23, 12.409, 8.053], [6.726, 9.768, 13.002], [0.955, 7.379, 0.344], [10.309, 2.51, 7.033], [5.423, 14.458, 6.439], [10.213, 8.446, 5.538], [2.554, 10.085, 3.425], [8.549, 7.724, 9.259], [5.721, 8.562, 5.528], [1.466, 4.094, 7.132], [13.707, 7.318, 8.264], [13.607, 11.945, 3.416], [4.358, 9.242, 14.338], [11.188, 6.27, 7.786], [9.719, 6.5, 13.239], [2.946, 8.31, 5.75], [4.869, 0.492, 1.919], [3.963, 11.651, 11.026], [1.333, 9.184, 11.828], [11.304, 11.098, 2.073], [3.643, 10.445, 8.55], [13.607, 5.989, 4.207], [3.866, 4.616, 1.01], [14.217, 8.274, 5.69], [12.455, 5.021, 11.994], [7.15, 6.14, 14.115], [8.888, 6.275, 4.416], [6.91, 5.777, 6.327]]}}, "structure_relaxed_by_dft": {"cubic_cell_side_angstrom": 14.768, "positions_angstrom": {"Ge": [[1.988, 13.56, 10.767], [9.898, 2.588, 0.617], [7.428, 1.776, 14.055], [14.683, 3.991, 11.591], [13.97, 0.823, 5.019], [6.147, 5.932, 11.851], [0.407, 13.564, 7.517], [14.23, 13.13, 13.293], [5.768, 2.499, 11.118], [10.089, 13.076, 9.796], [12.644, 11.898, 7.919], [0.784, 1.368, 12.663], [8.107, 14.405, 11.584], [3.281, 4.808, 10.297], [11.909, 1.329, 3.004]], "S": [[11.053, 0.678, 1.051], [14.614, 13.017, 11.079], [2.664, 0.2, 12.361], [1.145, 3.447, 13.398], [13.038, 14.129, 7.901], [11.534, 11.181, 6.123], [0.964, 14.212, 5.419], [6.499, 0.552, 10.277], [3.747, 2.615, 10.144], [11.572, 11.4, 9.821], [9.297, 2.679, 13.202], [12.128, 12.479, 13.367], [3.948, 5.636, 12.249], [2.071, 14.482, 8.692], [14.141, 1.747, 2.968], [5.45, 2.468, 13.327], [7.775, 2.268, 1.418], [14.291, 0.38, 14.21], [8.31, 12.268, 10.929], [0.848, 11.677, 14.344], [1.096, 5.329, 10.243], [12.071, 14.406, 4.506], [7.594, 14.312, 13.743], [9.569, 13.71, 7.721]], "Se": [[10.331, 0.326, 11.048], [2.022, 8.578, 9.377], [7.183, 4.275, 10.462], [0.206, 9.701, 2.615], [0.158, 11.204, 7.787], [14.34, 1.821, 10.684]], "Te": [[2.731, 2.258, 1.369], [4.725, 2.646, 4.692], [7.489, 13.401, 2.757], [13.69, 2.458, 6.983], [10.626, 3.347, 4.107], [4.503, 12.995, 0.19], [1.384, 5.681, 2.619], [1.957, 12.959, 1.264], [11.139, 4.65, 1.42], [11.507, 4.086, 9.602], [5.466, 5.071, 3.455], [3.891, 5.885, 7.987], [12.476, 10.046, 13.882], [13.364, 8.901, 11.449], [12.981, 7.204, 0.296], [8.057, 8.61, 2.164], [11.498, 8.503, 2.85], [6.178, 11.243, 4.144], [9.121, 11.522, 6.727], [3.876, 12.583, 4.778], [5.289, 8.118, 2.393], [8.115, 10.881, 0.547], [9.778, 8.824, 11.696], [7.596, 0.474, 4.924], [7.815, 2.797, 7.296], [2.038, 3.339, 4.666], [5.968, 8.047, 10.329], [6.363, 12.526, 8.081], [6.639, 9.801, 13.175], [0.905, 7.114, 0.056], [10.638, 2.487, 6.913], [5.312, 14.568, 6.396], [10.087, 8.45, 5.633], [2.582, 10.017, 3.436], [8.624, 7.756, 9.381], [5.474, 8.501, 5.589], [1.556, 4.294, 7.241], [13.848, 7.443, 8.172], [13.86, 11.943, 3.39], [4.309, 9.373, 14.605], [11.273, 6.355, 7.899], [9.695, 6.587, 13.306], [2.644, 8.301, 5.766], [4.841, 0.449, 1.882], [3.92, 11.849, 11.112], [1.333, 9.29, 11.643], [11.466, 11.147, 2.142], [4.178, 10.849, 8.547], [13.836, 5.92, 4.127], [4.102, 4.63, 1.007], [14.169, 8.317, 5.549], [12.417, 5.158, 12.012], [7.118, 6.151, 14.232], [8.733, 6.216, 4.621], [7.259, 5.478, 6.868]]}}, "notes_on_the_results": {"known_limit": "A later test found that the cells of amorphous Ge₁₅Te₅₅S₂₄Se₆ have partly unmixed. On average, Te is 81% of the atoms in a cell's richer half and 33% in the other, where a random mix would give about 63% and 47%. The means over the cells may therefore depend on their size, and needn't be a uniform film's. "}, "run_times": ["melt and quench on a learned NEP in LAMMPS, and an anneal on PET-MAD-S 1.6, 6 runs (100 atoms): 748 to 1,138 s each on 4 vCPUs (AMD EPYC, Intel Xeon).", "r²SCAN+rVV10 relaxation in VASP, 6 runs (100 atoms): 879 to 3,517 s each on 16 vCPUs (AMD EPYC, Intel Xeon).", "r²SCAN response to a field in VASP (100 atoms): 2,191 s on 16 vCPUs (Intel Xeon).", "r²SCAN+rVV10 force constants in VASP (100 atoms): 539 s on 16 vCPUs (AMD EPYC).", "r²SCAN+rVV10 elastic constants in VASP, 5 runs (100 atoms): 1,152 to 2,115 s each on 16 vCPUs (AMD EPYC, Intel Xeon).", "HSE06 levels in VASP, 4 runs (100 atoms): 155 to 256 s each on 16 vCPUs (AMD EPYC, Intel Xeon).", "r²SCAN optical spectrum in VASP, 4 runs (100 atoms): 424 to 893 s each on 16 vCPUs (AMD EPYC, Intel Xeon).", "r²SCAN response to a field in VASP, with no result, 3 runs: 105 to 10,881 s each on 16 vCPUs (AMD EPYC, Intel Xeon).", "r²SCAN+rVV10 elastic constants in VASP, with no result: 380 s on 16 vCPUs (AMD EPYC)."]}